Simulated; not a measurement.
{"formula": "Mg2Al4Si5O18", "space_group": "Cccm", "property": "phonon spectrum", "method": {"name": "harmonic phonons by finite displacements in r²SCAN", "program": "The DFT code for the forces and phonopy 4.13 for the interpolation, with our own scripts for the force constants and sums", "known_error": "In our tests of r²SCAN on insulators without moments, the highest optical frequency at Γ, without any longitudinal shift, was typically 1.3% from the measured one (91 crystals) and the entropy at 298 K 1.2% (62), with nine in ten within about 6 and 4%, but one soft polar mode was 30% too low."}, "notes": ["The force constants are from frozen waves at 6 distinct wavevectors, on a superlattice that is at least 18 Å across.", "The LO–TO splitting is from Born charges and ε∞ found by perturbation theory with r²SCAN.", "The optical frequencies at Γ are without the shift of the longitudinal modes.", "The sums over the modes are given whether or not the crystal survives to each temperature, and leave out anharmonicity and thermal expansion.", "An instability between the calculated wavevectors could be missed, as could a weak one to a uniform strain.", "The Debye temperature is that of a Debye spectrum with the same mean frequency, and can lie far from the usual one, which rests on the sound waves.", "The dispersion's lines are in the reciprocal axes of the conventional cell, and run from Γ up to the wave that doubles the primitive cell. A point with * is interpolated, which is least sure for the lowest branches, and can make a real mode imaginary. At ζ = 0 the longitudinal modes have their shift for that direction. Only the lowest and the highest modes are listed, and … stands for the rest.", "Wavevectors q are in the reciprocal axes of the conventional cell. After ≡ comes the shortest equivalent one.", "The remaining notes are on the crystal's structure and ground state.", "The gap in r²SCAN is typically 20 to 30% too narrow, by our tests."], "caution": "The crystal's structure or ground state is in some doubt; see the notes after the results.", "structure": {"cell": {"a": 9.721, "b": 17.09, "c": 9.37}, "sites": [["Mg", "8h", 0, 0.1624, 0.25], ["Al", "8k", 0.25, 0.25, 0.25], ["Al", "8l", 0.1916, 0.0508, 0], ["Si", "4a", 0, 0, 0.25], ["Si", "8l", 0.0781, 0.3071, 0], ["Si", "8l", 0.2381, 0.6355, 0], ["O", "8l", 0.0797, 0.6648, 0], ["O", "8l", 0.1851, 0.3774, 0], ["O", "8l", 0.2499, 0.5435, 0], ["O", "16m", 0.0836, 0.0625, 0.1511], ["O", "16m", 0.1028, 0.2524, 0.1413], ["O", "16m", 0.189, 0.1737, 0.3584]], "relaxed_in": "r²SCAN", "starting_structure": "a calculated one from the Materials Project"}, "values": {"has_imaginary_modes": false, "highest_frequency_cm-1": 1240, "optical_frequencies_at_gamma_cm-1": [91, 93, 104, 108, 108, 121, 121, 123, 123, 129, 156, 156, 157, 162, 164, 167, 168, 171, 172, 181, 182, 184, 188, 189, 189, 190, 191, 196, 198, 210, 215, 215, 239, 239, 241, 241, 244, 246, 247, 248, 258, 258, 259, 260, 260, 264, 269, 280, 290, 291, 293, 294, 297, 298, 298, 305, 307, 321, 322, 323, 329, 332, 337, 337, 340, 351, 358, 360, 360, 363, 364, 366, 367, 377, 380, 387, 395, 399, 400, 413, 415, 426, 426, 441, 453, 455, 456, 461, 468, 468, 476, 478, 480, 485, 487, 487, 488, 497, 500, 525, 528, 538, 552, 562, 565, 574, 575, 577, 577, 595, 596, 616, 623, 625, 625, 650, 655, 661, 669, 678, 691, 696, 705, 707, 715, 720, 723, 743, 745, 749, 759, 767, 770, 805, 827, 897, 902, 903, 904, 906, 909, 923, 936, 954, 955, 961, 971, 973, 974, 980, 981, 982, 1003, 1006, 1012, 1016, 1022, 1032, 1059, 1120, 1120, 1141, 1146, 1163, 1168, 1170, 1173, 1178, 1181, 1194, 1200], "highest_longitudinal_frequency_at_gamma_cm-1": 1240, "frequencies_at_zone_boundary_cm-1": {"q = (1, 0, 0) ≡ (0, 1, 0)": [65, 78, 84, 96, 98, 98, 105, 110, 117, 122, 133, 135, 138, 141, 143, 145, 148, 154, 158, 159, 161, 166, 167, 178, 179, 183, 189, 194, 202, 203, 210, 210, 211, 211, 220, 221, 224, 230, 232, 237, 239, 246, 252, 253, 264, 272, 275, 278, 280, 283, 286, 287, 288, 288, 291, 293, 297, 300, 305, 309, 312, 317, 317, 324, 325, 327, 331, 345, 348, 356, 357, 360, 362, 366, 370, 380, 383, 387, 387, 391, 400, 402, 404, 428, 429, 441, 443, 455, 457, 466, 468, 471, 473, 473, 479, 481, 481, 482, 488, 497, 505, 520, 523, 526, 532, 533, 563, 572, 573, 578, 584, 591, 591, 596, 608, 622, 632, 648, 648, 656, 662, 666, 669, 678, 682, 693, 706, 713, 724, 729, 744, 749, 759, 771, 783, 785, 795, 824, 897, 902, 902, 905, 906, 913, 923, 936, 955, 969, 971, 973, 974, 976, 977, 981, 993, 996, 1004, 1005, 1016, 1025, 1041, 1057, 1122, 1124, 1141, 1147, 1166, 1170, 1171, 1179, 1184, 1188, 1211, 1235], "q = (1/2, 1/2, 0)": [72, 79, 86, 94, 96, 96, 99, 108, 116, 122, 125, 133, 141, 141, 146, 147, 150, 152, 155, 159, 160, 162, 172, 178, 179, 187, 188, 196, 197, 203, 203, 212, 214, 217, 219, 226, 230, 232, 234, 243, 250, 251, 252, 260, 264, 266, 266, 266, 272, 274, 275, 284, 286, 291, 292, 295, 295, 297, 299, 308, 312, 326, 329, 332, 332, 336, 338, 345, 348, 353, 359, 360, 368, 369, 371, 373, 378, 380, 384, 388, 394, 398, 404, 424, 440, 442, 445, 451, 455, 464, 466, 467, 468, 476, 478, 480, 484, 486, 487, 496, 516, 518, 518, 524, 530, 554, 562, 564, 573, 576, 579, 580, 587, 598, 623, 628, 632, 637, 652, 658, 659, 662, 670, 682, 697, 700, 707, 711, 722, 726, 740, 753, 755, 766, 767, 793, 813, 819, 899, 899, 903, 905, 906, 928, 934, 936, 937, 941, 974, 975, 975, 983, 986, 986, 997, 998, 1000, 1001, 1015, 1040, 1040, 1041, 1121, 1122, 1142, 1150, 1162, 1166, 1172, 1174, 1182, 1187, 1218, 1235], "q = (0, 0, 1/2)": [75, 75, 80, 80, 117, 117, 127, 127, 134, 134, 136, 136, 143, 143, 148, 148, 156, 156, 165, 165, 168, 168, 177, 177, 177, 177, 183, 183, 185, 185, 200, 200, 204, 204, 212, 212, 214, 214, 224, 224, 239, 239, 256, 256, 262, 262, 264, 264, 272, 272, 278, 278, 298, 298, 304, 304, 319, 319, 324, 324, 329, 329, 332, 332, 345, 345, 347, 347, 351, 351, 357, 357, 357, 357, 364, 364, 373, 373, 391, 391, 404, 404, 415, 415, 420, 420, 437, 437, 461, 461, 466, 466, 473, 473, 479, 479, 487, 487, 496, 496, 504, 504, 531, 531, 547, 547, 566, 566, 567, 567, 574, 574, 612, 612, 620, 620, 635, 635, 653, 653, 660, 660, 663, 663, 704, 704, 719, 719, 726, 726, 737, 737, 760, 760, 767, 767, 813, 813, 908, 908, 916, 916, 918, 918, 928, 928, 943, 943, 976, 976, 978, 978, 998, 998, 998, 998, 1013, 1013, 1022, 1022, 1063, 1063, 1120, 1120, 1145, 1145, 1168, 1168, 1174, 1174, 1176, 1176, 1194, 1194], "q = (1/2, 1/2, 1/2)": [89, 96, 99, 99, 99, 107, 111, 115, 119, 120, 130, 136, 145, 145, 149, 150, 150, 152, 161, 164, 164, 165, 171, 181, 183, 189, 190, 192, 194, 196, 198, 200, 203, 206, 208, 215, 216, 230, 230, 232, 235, 237, 242, 249, 255, 258, 262, 268, 269, 269, 275, 284, 296, 298, 301, 316, 317, 320, 323, 323, 325, 326, 337, 337, 338, 341, 344, 345, 345, 346, 350, 359, 360, 363, 369, 370, 376, 378, 380, 385, 390, 391, 399, 410, 422, 429, 435, 445, 450, 453, 464, 473, 478, 480, 484, 485, 486, 496, 497, 506, 508, 508, 525, 536, 536, 557, 561, 567, 571, 577, 580, 585, 600, 608, 613, 615, 635, 636, 642, 649, 663, 664, 666, 679, 695, 705, 708, 709, 715, 721, 738, 745, 763, 767, 784, 794, 800, 808, 908, 909, 911, 911, 917, 920, 930, 935, 945, 948, 966, 966, 978, 980, 992, 992, 994, 995, 1012, 1012, 1017, 1022, 1034, 1043, 1121, 1122, 1144, 1150, 1164, 1165, 1171, 1184, 1190, 1193, 1202, 1207], "q = (1, 0, 1/2) ≡ (0, 1, 1/2)": [93, 93, 99, 99, 106, 106, 117, 117, 118, 118, 131, 131, 148, 148, 152, 152, 153, 153, 162, 162, 168, 168, 172, 172, 176, 176, 193, 193, 194, 194, 201, 201, 205, 205, 216, 216, 224, 224, 230, 230, 231, 231, 244, 244, 253, 253, 262, 262, 276, 276, 292, 292, 299, 299, 302, 302, 311, 311, 320, 320, 320, 320, 335, 335, 336, 336, 341, 341, 355, 355, 356, 356, 366, 366, 369, 369, 374, 374, 384, 384, 397, 397, 415, 415, 428, 428, 431, 431, 449, 449, 468, 468, 478, 478, 489, 489, 491, 491, 505, 505, 505, 505, 530, 530, 533, 533, 565, 565, 580, 580, 587, 587, 615, 615, 621, 621, 623, 623, 637, 637, 661, 661, 686, 686, 689, 689, 698, 698, 723, 723, 753, 753, 763, 763, 788, 788, 804, 804, 908, 908, 911, 911, 922, 922, 928, 928, 953, 953, 959, 959, 977, 977, 982, 982, 998, 998, 1012, 1012, 1023, 1023, 1042, 1042, 1123, 1123, 1145, 1145, 1171, 1171, 1178, 1178, 1192, 1192, 1200, 1200]}, "dispersion_cm-1": {"(ζ, 0, 0)": {"ζ = 0": [0, 0, 0, 91, 93, 104, 108, 108, 121, 121, 123, 123, 129, 156, 156, 157, 162, "…", 1173, 1181, 1194, 1200, 1240], "ζ = 1/2*": [72, 76, 88, 90, 91, 94, 103, 110, 123, 126, 129, 137, 139, 142, 142, "…", 1173, 1182, 1187, 1222, 1233], "ζ = 1": [65, 78, 84, 96, 98, 98, 105, 110, 117, 122, 133, 135, 139, 141, 143, "…", 1179, 1184, 1188, 1211, 1235]}, "(0, ζ, 0)": {"ζ = 0": [0, 0, 0, 91, 93, 104, 108, 108, 121, 121, 123, 123, 129, 156, 156, 157, 162, "…", 1177, 1178, 1194, 1200, 1240], "ζ = 1/2*": [41, 48, 88, 90, 94, 101, 103, 108, 119, 119, 126, 129, 132, 149, 150, 150, 151, "…", 1175, 1182, 1196, 1203, 1238], "ζ = 1": [65, 78, 84, 96, 98, 98, 105, 110, 117, 122, 133, 135, 139, 141, 143, "…", 1179, 1184, 1188, 1211, 1235]}, "(0, 0, ζ)": {"ζ = 0": [0, 0, 0, 91, 93, 104, 108, 108, 121, 121, 123, 123, 129, 156, 156, 157, 162, "…", 1173, 1178, 1181, 1194, 1200], "ζ = 1/4*": [38, 41, 76, 95, 99, 112, 117, 120, 120, 123, 128, 129, 131, 143, 152, 152, "…", 1174, 1177, 1179, 1193, 1198], "ζ = 1/2": [75, 75, 80, 80, 117, 117, 127, 127, 134, 134, 136, 136, 143, 143, 148, 148, 155, 155, 165, 165, 168, 168, 177, 177, 177, 177, 183, 183, 185, 185, "…", 1145, 1145, 1168, 1168, 1174, 1174, 1176, 1176, 1194, 1194]}}, "density_of_states": {"bin_width_cm-1": 100, "percent_of_modes": [3, 14, 15, 15, 10, 8, 7, 6, 1, 10, 4, 6, 1]}, "mean_frequency_cm-1": 518, "mean_frequency_by_element_cm-1": {"Mg": 315, "Al": 488, "Si": 608, "O": 523}, "debye_temperature_of_the_mean_frequency_K": 994, "widest_gap_cm-1": 69, "branch_groups": [{"branches": 138, "range_cm-1": [0, 828], "kinetic_energy_percent": {"O": 59, "Al": 17, "Si": 16}}, {"branches": 24, "range_cm-1": [897, 1064], "kinetic_energy_percent": {"O": 73, "Si": 23}}, {"branches": 2, "range_cm-1": [1120, 1124], "kinetic_energy_percent": {"O": 74, "Si": 22}}, {"branches": 10, "range_cm-1": [1141, 1240], "kinetic_energy_percent": {"O": 78, "Si": 19}}], "zero_point_energy_meV_per_atom": 96.4, "vibrational_free_energy_meV_per_atom": {"50 K": 96, "100 K": 96, "200 K": 90, "298 K": 78, "600 K": 13, "1000 K": -125}, "vibrational_entropy_J_per_K_mol_atoms": {"50 K": 0.6, "100 K": 2.8, "200 K": 8.5, "298 K": 13.9, "600 K": 27.0, "1000 K": 38.5}, "isochoric_heat_capacity_J_per_K_mol_atoms": {"50 K": 1.5, "100 K": 5.3, "200 K": 11.5, "298 K": 15.6, "600 K": 21.3, "1000 K": 23.5}, "isochoric_specific_heat_at_298_K_J_per_g_K": 0.773, "mean_on_site_force_constant_N_per_m": {"Mg": 161, "Al": 474, "Si": 781, "O": 367}, "rms_displacement_along_one_axis_at_298_K_Å": {"Mg": 0.076, "Al": 0.07, "Si": 0.065, "O": 0.091}, "rms_displacement_along_one_axis_at_0_K_Å": {"Mg": 0.051, "Al": 0.044, "Si": 0.04, "O": 0.058}, "rms_displacement_by_axis_at_298_K_Å": {"Mg": {"a": 0.073, "b": 0.071, "c": 0.084}, "Al": {"a": 0.068, "b": 0.071, "c": 0.07}, "Si": {"a": 0.064, "b": 0.063, "c": 0.067}, "O": {"a": 0.089, "b": 0.087, "c": 0.096}}}, "measured": ["Measured: heat capacity 452.31 J/(mol K) (cordierite, 298 K).", "Measured: heat capacity 452.31 J/(mol K), or 15.597 J/(K·mol of atoms) (cordierite, 298 K).", "Measured: standard entropy 97.3 cal/(mol K), or 14 J/(K·mol of atoms) (cordierite, 298 K).", "Measured: standard entropy 406.9 J/(mol K), or 14.03 J/(K·mol of atoms) (cordierite, 298 K)."], "ground_state": {"method": "r²SCAN", "program": "dft", "energy_above_hull_meV_per_atom": 0, "magnetic_order": "none"}, "notes_on_the_results": {"notes": ["The zone's boundary is listed only where a wave doubles the cell. The softest mode there has 51% of its kinetic energy on O, 25% on Si and 16% on Al, and moves the atoms mostly along c.", "The remaining notes are on the crystal's structure and ground state.", "Learned potentials relaxed some other structures of this formula and put them higher, and DFT didn't calculate them, so one may still be lower."]}, "run_times": {"this_property": ["r²SCAN single point, 219 runs: from 23 s (58 atoms, 32 k-points) to 1.7 min (116 atoms, 16 k-points) on 16 vCPUs (AMD EPYC), summing to 3.6 h.", "r²SCAN DFPT permittivity and Born charges with their ground state (58 atoms, 16 k-points, further k-points of its own for the field's response): 41 s on 16 vCPUs (AMD EPYC).", "phonopy, phonon spectrum and thermal properties from given force constants (58 atoms): 24 s on 4 vCPUs (AMD EPYC).", "phonopy, phonon density of states from given force constants (58 atoms): 9 s on 4 vCPUs (AMD EPYC).", "phonopy, phonon dispersion from given force constants (58 atoms): 4 s on 4 vCPUs (AMD EPYC).", "Together these used 58 vCPU-hours."]}}